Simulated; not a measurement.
{"formula": "VNi6Pt5", "space_group": "Immm", "property": "magnetocrystalline anisotropy and orbital moments", "method": {"name": "r²SCAN with spin–orbit coupling, in the projected form, by second variation, summed by tetrahedra, without the spins' canting", "program": "dft", "known_error": "On 20 ferromagnetic metals in our tests, given their measured structures and orders, it had the measured easy direction for 16 and the anisotropy constant within a factor of two for 10, but another order can reverse its sign. r²SCAN has no unique form for spins that can tilt. On 60 random magnets with small cells, in the DFT code but with smearing, older PAW data and coarser k-meshes, the spin–orbit part in its multicollinear form, which we trust less, differed from the projected form's by a median of 21%, and had the other sign for 6."}, "notes": ["The anisotropy field is 2K/M, the magnetic hardness is √(K/μ₀M²), and the bound on the energy product is for a coercivity as large as that field.", "With so heavy an element, second variation can be a third off a self-consistent result.", "The anisotropy is for 0 K, and includes the dipolar energy. We haven't tested the orbital moments against measurements.", "The remaining notes are on the crystal's structure and ground state.", "r²SCAN can give a metal moments that are too large, or that the real one lacks, and can choose the wrong order."], "structure": {"cell": {"a": 3.775, "b": 7.173, "c": 11.382}, "sites": [["V", "2a", 0, 0, 0], ["Ni", "4h", 0, 0.2519, 0.5], ["Ni", "8l", 0, 0.2483, 0.1655], ["Pt", "2d", 0.5, 0, 0.5], ["Pt", "4i", 0, 0, 0.3331], ["Pt", "4j", 0.5, 0, 0.1584]], "relaxed_in": "r²SCAN", "starting_structure": "a calculated one from the Alexandria database"}, "values": {"anisotropy_constant_MJ_per_m3": 2.29, "anisotropy_energy_meV_per_magnetic_atom": 0.31, "easy_axis": "b", "hard_axis": "a", "direction_is_clear_of_the_k_point_error": true, "anisotropy_field_T": 22, "magnetic_hardness_parameter": 6.38, "bound_on_the_energy_product_kJ_per_m3": 14, "spin_magnetisation_T": 0.27, "orbital_moments_μB": {"spins along b": {"V": 0.005, "Ni1": 0.026, "Ni2": 0.028, "Pt1": 0.103, "Pt2": 0.068, "Pt3": 0.058}, "spins along c": {"V": 0.012, "Ni1": 0.005, "Ni2": 0.005, "Pt1": 0.114, "Pt2": 0.08, "Pt3": 0.07}}}, "ground_state": {"method": "r²SCAN", "program": "dft", "energy_above_hull_meV_per_atom": 57, "magnetic_order": "ferrimagnetic"}, "notes_on_the_results": {"notes": ["In the calculated order, spins are opposed in all of the Ni2–V pairs at 2.59 Å and in all of the Ni1–V pairs at 2.59 Å. An element's sites are numbered as they come in the structure. The real crystal's pattern can be another.", "Spin–orbit coupling is added to the collinear state by second variation. In r²SCAN the spin moments within atomic spheres are V −1.22, Ni1 0.69, Ni2 0.65, Pt1 0.32, Pt2 0.29, Pt3 0.20 μB. The magnetic atoms are taken to be those of V, Ni1 and Ni2.", "The easiest direction is b. Spins along c cost 0.314 meV per magnetic atom more, and along a, the hardest, 0.359. The barrier between the first two is K = 2.29 MJ/m³, to within about 0.10 from the k-points and how they are summed.", "In meV per magnetic atom, the energy along c less that along b is made of +0.324 from spin–orbit coupling in second variation with smearing, −0.009 from removing the smearing and −0.002 from the dipolar fields between the atoms (without a sample's shape). Half the change in each element's spin–orbit energy is V +0.005, Ni +0.218, Pt +0.061. That splits what two elements cause together equally between them, and would add up to the first part if second order were exact.", "Orbital moments are means over a site's atoms, projected on orthogonalised (Löwdin) atomic orbitals, in second variation, and positive where parallel to the atom's spin.", "The dipolar part is summed over the spin density of the run without spin–orbit coupling. It leaves out each atom's field on itself, taking an atom to be all the points that lie nearest to it.", "In its projected form, r²SCAN sees the spin density only along the direction that is being tested, so a tilt of the spins away from that direction has no exchange field. Symmetry lets the spins cant when they lie along some of these directions. The projected form leaves out the energy of that canting, which can exceed the whole anisotropy, and reverse its sign.", "The finest k-mesh has 9,720 points. The directions' energies are summed on it by tetrahedra, which have no smearing but converge more slowly with the k-mesh. The density, the spin and orbital moments and the elements' shares have a Gaussian smearing of 0.1 eV. The PAW data and the cutoff, of 627 eV, are the defaults of the DFT code."]}, "run_times": {"this_property": ["r²SCAN single point (12 atoms, 360 k-points, spin-polarised): 58 s on 8 vCPUs (Intel Xeon).", "NumPy and SciPy, dipolar sum over the spin density: 8 s on 8 vCPUs (Intel Xeon).", "r²SCAN single point with force-theorem magnetic anisotropy, continued from the converged state, 2 runs (12 atoms, 360 k-points, spin-polarised): 8.6 min (2,880-point k-mesh for the non-self-consistent bands) and 16 min (9,720-point k-mesh for the non-self-consistent bands) on 8 vCPUs (Intel Xeon).", "Together these used 3.4 vCPU-hours."]}}